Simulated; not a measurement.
{"formula": "HfZr8", "space_group": "I4/mmm", "property": "relaxed structure and formation energy", "method": {"name": "r²SCAN", "program": "dft", "known_error": "On alloys and other crystals with few anions or none in our tests, it missed measured formation enthalpies by 0.05 eV per atom and volumes by 1.5% on average. Its competing phases and elements may have used any of our builds. Put on one zero, their energies agreed within 0.13 meV per atom in nine of ten, but about one magnetic run in fifty ended in another state."}, "notes": ["A learned potential took the relaxation's first steps, and DFT finished it. No distortion of lower symmetry was looked for, except any that an order of spins or orbitals brings, so the crystal may be unstable against one.", "The values with spin–orbit coupling rest on a further run, with no atom moved. All the others leave it out.", "The hull is built from a list of measured and predicted phases of these elements, in the same method. Most of those were relaxed by a learned potential and then loosely by DFT, which in a few left the potential's cell as it was.", "In our tests the cohesive energies of 22 transition metals missed by 0.4 eV per atom on average, and a compound carries its elements' errors in proportion.", "The states at the Fermi level are averaged over about 0.1 eV.", "A label such as Zr1 counts that element's sites, in the structure's order.", "The formation energy is relative to hcp Hf and ω-Zr (lower in r²SCAN than its usual form)."], "caution": "Some of these results are doubtful; see the notes after them.", "structure": {"cell": {"a": 9.605, "c": 4.539}, "sites": [["Hf", "2a", 0, 0, 0], ["Zr", "8h", 0.3351, 0.3351, 0], ["Zr", "8i", 0.3319, 0, 0]], "relaxed_in": "r²SCAN", "before_relaxation": {"source": "a calculated one from the Alexandria database", "space_group": "I4/mmm", "cell": {"a": 9.598, "c": 4.522}, "sites": [["Hf", "2a", 0, 0, 0], ["Zr", "8h", 0.3348, 0.3348, 0], ["Zr", "8i", 0.3322, 0, 0]]}}, "values": {"formation_energy_eV_per_atom": 0.072, "energy_above_hull_meV_per_atom": 82, "cohesive_energy_eV_per_atom": 5.69, "band_gap_eV": 0.0, "states_at_fermi_level_per_eV_per_atom": 1.44, "unenhanced_sommerfeld_coefficient_mJ_per_K2_per_mol_of_atoms": 3.39, "density_g_per_cm3": 7.2, "volume_Å3_per_atom": 23.26, "magnetic_order": "none", "formation_energy_with_spin_orbit_eV_per_atom": 0.07, "band_gap_with_spin_orbit_eV": 0.0, "states_at_fermi_level_with_spin_orbit_per_eV_per_atom": 1.44, "dimensions_of_bonding": 3, "is_polar": false, "nearest_neighbours_Å": {"Zr–Zr": 3.17, "Hf–Zr": 3.19}, "neighbours": {"Hf": "12 Zr at 3.19 Å [cuboctahedron]", "Zr1": "10 Zr at 3.17 to 3.24 Å and 2 Hf at 3.19 Å [cuboctahedron]", "Zr2": "1 Hf at 3.19 Å and 11 Zr (4 at 3.20, 6 at 3.22 and 1 at 3.23 Å) [cuboctahedron]"}, "lowest_mixture_of_other_formulas": [{"formula": "Zr", "share_of_atoms": 0.667}, {"formula": "HfZr2", "space_group": "P6/mmm", "share_of_atoms": 0.333, "formation_energy_eV_per_atom": -0.03, "structure_is_from": "OQMD"}], "energy_above_that_mixture_meV_per_atom": 82}, "notes_on_the_results": {"notes": ["Another structure of this formula, one built by analogy with a form of HfZr₂Zn₆, in space group P6/mmm, lies 81 meV per atom below the crystal. That structure has a formation energy of −0.010 eV per atom and 22.9 Å³ per atom, and is listed with 9 atoms in its primitive cell. On its own mesh of k-points, that structure's gap is zero in r²SCAN.", "The relaxed crystal is itself among the listed phases, one from Alexandria.", "No lower state came from starting with parallel or opposed spins."]}, "run_times": {"relaxation_and_ground_state": ["The learned potential PET-MAD, first guess at the structure, which DFT may not use (9 atoms): 13 s on 4 vCPUs (AMD EPYC).", "r²SCAN single point, 14 runs: from 8 s (9 atoms, 160 k-points, light settings) to 43 s (18 atoms, 80 k-points, spin-polarised, light settings) on 4 vCPUs (Intel Xeon), summing to 5.4 min.", "r²SCAN single point, 4 runs (spin-polarised, light settings): from 7 s (9 atoms, 160 k-points) to 14 s (18 atoms, 80 k-points) on 16 vCPUs, summing to 41 s.", "r²SCAN relaxation (9 atoms, 180 k-points, 5 steps): 26 s on 4 vCPUs (Intel Xeon).", "r²SCAN single point with band energies (9 atoms, 192 k-points, bands at 129 k-points): 7 s on 16 vCPUs (AMD EPYC).", "r²SCAN single point with density of states (9 atoms, 81 k-points, 648-point k-mesh for the density of states): 16 s on 4 vCPUs (Intel Xeon).", "r²SCAN+SOC single point with density of states (9 atoms, 81 k-points, 648-point k-mesh for the density of states): 31 s on 16 vCPUs (Intel Xeon).", "Together these used 46 vCPU-minutes."]}}